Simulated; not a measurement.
{"formula": "Bi6NpO12", "space_group": "R-3", "property": "effective masses", "method": {"name": "r²SCAN without spin–orbit coupling or phonons, as the bare bands' conductivity masses, averaged over each edge's carriers at 300 K", "program": "The DFT code and BoltzTraP2 26.3.1"}, "notes": ["A carrier's mass is the harmonic mean over directions.", "The distance to the next band is the least at one k-point, among the states within 0.1 eV of the edge.", "A density-of-states mass is that of one band with both spins which would hold as many carriers.", "The moments are held in their order, which a real crystal may have lost at 300 K. Another order, even of nearly the same energy, can halve or double a heavy mass.", "Values are capped at 50 mₑ. A heavier mass is only rough, and the interpolation's noise can make it far too light.", "In reality an actinide's 5f bands are much changed by spin–orbit coupling and by correlation, which are left out, so the figures for any edge that is made of them are only a rough guide.", "Coordinates of k are in the reciprocal axes of the conventional cell.", "The remaining notes are on the crystal's structure and ground state.", "A partly filled 5f shell has several states in r²SCAN, and a calculation can end in one that is up to 0.1 eV per atom above the lowest, with another gap and another ranking of the magnetic orders.", "The ground state's moments on neptunium are the spins alone, without the orbital moments that spin–orbit coupling brings. The real moments on neptunium, and their order, may be quite different, or they may vanish.", "r²SCAN puts the filled 5f levels of neptunium too high and the empty ones too low, so the real gap may be much wider than r²SCAN's, as it was by 1.5 to 2 eV in our tests of three dioxides.", "With spin–orbit coupling a gap in r²SCAN is usually too narrow, so it needn't be nearer the real one than the gap without.", "r²SCAN can choose the wrong magnetic order, or give one to a crystal that really has none."], "caution": "Some of these results are doubtful; see the notes after them.", "values": {"electron_mass_mₑ": 5.7, "electron_masses_by_direction_mₑ": {"in the ab plane": 12, "along c": 2.7}, "electron_density_of_states_mass_mₑ": 6.2, "effective_density_of_conduction_states_at_300_K_per_cm3": 3.9e+20, "conduction_bottom_at": "zone-boundary point k = (0.5, 0, 0.5)", "distance_to_the_next_conduction_band_of_its_spin_eV": 0.0, "distance_to_the_conduction_bottom_of_the_other_spin_eV": 0.12, "hole_mass_mₑ": "over 50", "hole_masses_by_direction_mₑ": {"in the ab plane": "over 50", "along c": "over 50"}, "hole_density_of_states_mass_mₑ": 24, "effective_density_of_valence_states_at_300_K_per_cm3": 2.9e+21, "valence_top_at": "Γ", "distance_to_the_next_valence_band_of_its_spin_eV": 0.15, "distance_to_the_valence_top_of_the_other_spin_eV": 0.13}, "structure": {"cell": {"a": 10.58, "c": 9.567}, "sites": [["Bi", "18f", 0.0444, 0.2346, 0.6563], ["Np", "3a", 0, 0, 0], ["O", "18f", 0.0389, 0.1771, 0.8779], ["O", "18f", 0.0376, 0.1961, 0.385]], "relaxed_in": "r²SCAN", "starting_structure": "a calculated one from the Alexandria database"}, "ground_state": {"method": "r²SCAN", "program": "dft", "energy_above_hull_meV_per_atom": 0, "magnetic_order": "ferromagnetic", "kind_of_order_is_decided_in_this_method": false}, "notes_on_the_results": {"notes": ["The valence band comes within 0.02 eV of its top at the zone-boundary point k = (0.5, 0, 0.5) too.", "Holes, whose edge lies at Γ: 2200 mₑ in the ab plane and 2100 along c, with a harmonic mean of 2200. Their band comes within 0.02 eV of that edge at the zone-boundary point k = (0.5, 0, 0.5), where the gap counts as direct. Their density-of-states mass, that of one band with both spins which would hold as many carriers as all their valleys do, is 23.9 mₑ. At the edge's own wavevector, the next band of its spin lies 0.31 eV lower. Among the states within 0.1 eV of the edge, that vertical distance falls to about 0.15 eV. The other spin's edge lies about 0.13 eV lower.", "The remaining notes are on the crystal's structure and ground state.", "The magnetic order is undecided, since the lowest states are too close to rank with confidence."], "on_the_method": {"known_error": "We have no test on magnets or on bands as narrow as its electrons' and holes', whose masses depend strongly on the functional, and whose real carriers often hop as small polarons."}}, "run_times": {"this_property": ["r²SCAN single point with band energies, 6 runs (19 atoms, 144 k-points, spin-polarised): from 46 s (bands at 1 k-point) to 2.8 min (bands at 320 k-points) on 16 vCPUs (Intel Xeon), summing to 9.3 min.", "BoltzTraP2, band interpolation and Boltzmann transport (19 atoms, 12 bands, 354 irreducible k-points): 6 s on 4 vCPUs (AMD EPYC).", "Together these used 2.5 vCPU-hours."]}}